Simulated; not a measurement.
{"formula": "Pd2SnGe", "space_group": "P2_1/c", "property": "Bader charges", "method": {"name": "r²SCAN, with Bader's analysis of the density", "program": "our DFT code", "known_error": "In our tests on over 100 crystals, our DFT code's and VASP's mean charges of an element differed by 0.01 e in the median, and by about 0.3 e at most, in perchlorates, where our DFT code's match a calculation with all the electrons."}, "notes": ["Sites are numbered by element in the order of the structure's list, and are given only where an element's atoms differ by 0.05 e or more.", "A Bader charge is not an oxidation state: in a salt it's usually smaller, and in an alloy it also counts how the atoms share the space.", "Our own script averages the atoms' charges, and gives any maximum of the density on a bond between two like atoms of a non-metal or metalloid to those atoms.", "Electrons between the atoms, as in an electride, count as an atom's unless the density has a maximum there.", "The values leave out spin–orbit coupling."], "structure": {"cell": {"a": 7.398, "b": 6.485, "c": 5.934, "beta": 90.14}, "sites": [["Pd", "4e", 0.1048, 0.1919, 0.4973], ["Pd", "4e", 0.346, 0.7009, 0.0084], ["Sn", "4e", 0.3769, 0.095, 0.1991], ["Ge", "4e", 0.1191, 0.5666, 0.3123]], "relaxed_in": "r²SCAN", "starting_structure": "a calculated one from the Alexandria database"}, "values": {"mean_charges_e": {"Pd": -0.47, "Sn": 0.62, "Ge": 0.32}, "charges_of_unlike_sites_e": {"Pd1": -0.44, "Pd2": -0.5}, "mean_basin_volumes_Å3": {"Pd": 18.1, "Sn": 19.2, "Ge": 15.7}}, "ground_state": {"method": "r²SCAN", "program": "our DFT code", "energy_above_hull_meV_per_atom": 5, "magnetic_order": "none"}, "run_times": {"this_property": ["Our DFT code, r²SCAN single point with Bader charges (16 atoms, 300 k-points): 27 s on 16 vCPUs (AMD EPYC)."]}}